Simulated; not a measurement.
{"formula": "SrAu5Al2", "space_group": "Immm", "property": "relaxed structure and formation energy", "method": {"name": "r²SCAN", "program": "dft", "known_error": "On alloys and other crystals with few anions or none in our tests, it missed measured formation enthalpies by 0.05 eV per atom and volumes by 1.5% on average. Its competing phases and elements may have used any of our builds. Put on one zero, their energies agreed within 0.13 meV per atom in nine of ten, but about one magnetic run in fifty ended in another state."}, "notes": ["A learned potential took the relaxation's first steps, and DFT finished it. No distortion of lower symmetry was looked for, except any that an order of spins or orbitals brings, so the crystal may be unstable against one.", "The values with spin–orbit coupling rest on a further run, with no atom moved. All the others leave it out.", "The hull is built from a list of measured and predicted phases of these elements, in the same method. Most of those were relaxed by a learned potential and then loosely by DFT, which in a few left the potential's cell as it was.", "In our tests the cohesive energies of 22 transition metals missed by 0.4 eV per atom on average, and a compound carries its elements' errors in proportion.", "The states at the Fermi level are averaged over about 0.1 eV.", "A label such as Au1 counts that element's sites, in the structure's order.", "The formation energy is relative to fcc Sr (ferromagnetic in r²SCAN, unlike the real metal; the moments lower that metal by about 8 meV per Sr atom), fcc Au and fcc Al.", "Our list of phases has no other structure of this formula, so none was compared."], "structure": {"cell": {"a": 4.24, "b": 7.03, "c": 10.906}, "sites": [["Sr", "2a", 0, 0, 0], ["Au", "2d", 0.5, 0, 0.5], ["Au", "8l", 0, 0.2026, 0.359], ["Al", "4j", 0.5, 0, 0.2644]], "relaxed_in": "r²SCAN", "before_relaxation": {"source": "a calculated one from the Alexandria database", "space_group": "Immm", "cell": {"a": 4.302, "b": 7.018, "c": 11.071}, "sites": [["Sr", "2a", 0, 0, 0], ["Au", "2d", 0.5, 0, 0.5], ["Au", "8l", 0, 0.2041, 0.3596], ["Al", "4j", 0.5, 0, 0.2665]]}}, "values": {"formation_energy_eV_per_atom": -0.513, "energy_above_hull_meV_per_atom": 44, "cohesive_energy_eV_per_atom": 3.77, "band_gap_eV": 0.0, "states_at_fermi_level_per_eV_per_atom": 0.33, "unenhanced_sommerfeld_coefficient_mJ_per_K2_per_mol_of_atoms": 0.78, "density_g_per_cm3": 11.51, "volume_Å3_per_atom": 20.32, "magnetic_order": "none", "formation_energy_with_spin_orbit_eV_per_atom": -0.522, "band_gap_with_spin_orbit_eV": 0.0, "states_at_fermi_level_with_spin_orbit_per_eV_per_atom": 0.35, "dimensions_of_bonding": 3, "is_polar": false, "nearest_neighbours_Å": {"Au–Al": 2.49, "Sr–Au": 3.35}, "neighbours": {"Sr": "10 Au (8 at 3.35 and 2 at 3.51 Å) and 4 Al at 3.58 Å", "Au1": "2 Al at 2.57 Å (180° apart), 8 Au at 2.98 Å and 2 Sr at 3.51 Å [cuboctahedron]", "Au2": "3 Al (1 at 2.49 and 2 at 2.75 Å), 6 Au at 2.85 to 3.25 Å and 2 Sr at 3.35 Å", "Al": "7 Au (2 at 2.49, 1 at 2.57 and 4 at 2.75 Å) and 2 Sr at 3.58 Å"}, "lowest_mixture_of_other_formulas": [{"formula": "Sr2Au6Al3", "space_group": "R-3c", "share_of_atoms": 0.52, "formation_energy_eV_per_atom": -0.702, "structure_is_by_analogy": true}, {"formula": "Au7Al4", "space_group": "P2_1/m", "share_of_atoms": 0.297, "formation_energy_eV_per_atom": -0.349, "structure_is_from": "our own calculations"}, {"formula": "SrAu5", "space_group": "P6/mmm", "share_of_atoms": 0.182, "formation_energy_eV_per_atom": -0.482, "structure_is_from": "the Materials Project"}], "energy_above_that_mixture_meV_per_atom": 44}, "notes_on_the_results": {"notes": ["No lower state came from starting with parallel spins."]}, "run_times": {"relaxation_and_ground_state": ["The learned potential PET-MAD, first guess at the structure, which DFT may not use (8 atoms): 12 s on 4 vCPUs (AMD EPYC).", "r²SCAN single point, 5 runs (8 atoms): from 11 s (72 k-points, spin-polarised) to 22 s (540 k-points) on 4 vCPUs, summing to 73 s.", "r²SCAN relaxation (8 atoms, 288 k-points, 6 steps): 12 s on 16 vCPUs (AMD EPYC).", "r²SCAN single point with band energies (8 atoms, 300 k-points, bands at 233 k-points): 17 s on 16 vCPUs (AMD EPYC).", "r²SCAN single point with density of states (8 atoms, 135 k-points, 1,080-point k-mesh for the density of states): 8 s on 16 vCPUs (AMD EPYC).", "r²SCAN+SOC single point with density of states (8 atoms, 135 k-points, 1,080-point k-mesh for the density of states): 20 s on 16 vCPUs (AMD EPYC).", "Together these used 21 vCPU-minutes."]}}